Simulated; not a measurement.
{"formula": "RuTa2(P2O7)3", "space_group": "P2_1/c", "property": "spin–orbit splittings at the band edges", "method": {"name": "r²SCAN with spin–orbit coupling", "program": "dft", "known_error": "In our tests on 11 semiconductors with no atom heavier than tellurium, r²SCAN's split-off energies were typically 5% under the measured ones (in Carrier and Wei, arXiv:cond-mat/0403409), while its gaps are usually too narrow, and its spin splittings have had only one test against measurement (Sakano et al., arXiv:1205.3005)."}, "notes": ["The bands, and so the gap, were made self-consistent with spin–orbit coupling, with no atom moved.", "The crystal has an inversion, which with time reversal keeps every level twofold, so no band's spins are split.", "Coordinates of k are in the reciprocal axes of the conventional cell.", "The remaining notes are on the crystal's structure and ground state.", "With spin–orbit coupling a gap in r²SCAN is usually too narrow, so it needn't be nearer the real one than the gap without."], "caution": "The crystal's structure or ground state is in some doubt; see the notes after the results.", "structure": {"cell": {"a": 6.553, "b": 7.927, "c": 16.564, "beta": 112.35}, "sites": [["Ru", "2a", 0, 0, 0], ["Ta", "4e", 0.2933, 0.0242, 0.3332], ["P", "4e", 0.1832, 0.6048, 0.3405], ["P", "4e", 0.2067, 0.1158, 0.5191], ["P", "4e", 0.4493, 0.6073, 0.6656], ["O", "2c", 0, 0, 0.5], ["O", "4e", 0.007, 0.5747, 0.2479], ["O", "4e", 0.1505, 0.5013, 0.4085], ["O", "4e", 0.1767, 0.2187, 0.0541], ["O", "4e", 0.2032, 0.7036, 0.8565], ["O", "4e", 0.2343, 0.1186, 0.4309], ["O", "4e", 0.2746, 0.6387, 0.5789], ["O", "4e", 0.3643, 0.5755, 0.7387], ["O", "4e", 0.3841, 0.2465, 0.3059], ["O", "4e", 0.4014, 0.0192, 0.5853], ["O", "4e", 0.409, 0.5581, 0.3308]], "relaxed_in": "r²SCAN", "starting_structure": "a guess, made by putting other elements into another crystal's structure, and relaxing or resizing it with learned potentials"}, "values": {"r²SCAN_gap_without_the_coupling_eV": 0.43, "r²SCAN_gap_with_the_coupling_eV": 0.32, "valence_top_at": "zone-boundary point k = (0.5, 0.5, −0.5)", "conduction_bottom_at": "zone-boundary point k = (0.5, 0, 0)", "valence_spin_splitting_meV": 0, "valence_spin_splitting_coefficient_α_eV_Å": 0, "conduction_spin_splitting_meV": 0, "conduction_spin_splitting_coefficient_α_eV_Å": 0}, "ground_state": {"method": "r²SCAN", "program": "dft", "energy_above_hull_meV_per_atom": 2, "magnetic_order": "none"}, "notes_on_the_results": {"notes": ["Without the coupling, neither edge is a threefold level that lies clear of the other bands, so no split-off energy is given.", "The remaining notes are on the crystal's structure and ground state.", "The ground state's band edges weren't searched for again with spin–orbit coupling, so its gap with that may be too wide.", "In r²SCAN, a gap as narrow as this crystal's is often half the real one, or less."]}, "run_times": {"this_property": ["r²SCAN+SOC single point with band energies (60 atoms, 24 k-points, with a search for the band edges over many further k-points): 64 s on 16 vCPUs (AMD EPYC)."]}}